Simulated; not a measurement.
{"formula": "KCrMo2O8", "space_group": "P-3m1", "property": "Bader charges", "method": {"name": "r²SCAN+U (U = 1 eV on Cr and 2.7 eV on Mo), with Bader's analysis of the density", "program": "our DFT code", "known_error": "In our tests on over 100 crystals, our DFT code's and VASP's mean charges of an element differed by 0.01 e in the median, and by about 0.3 e at most, in perchlorates, where our DFT code's match a calculation with all the electrons."}, "notes": ["Sites are numbered by element in the order of the structure's list, and are given only where an element's atoms differ by 0.05 e or more.", "A Bader charge is not an oxidation state: in a salt it's usually smaller, and in an alloy it also counts how the atoms share the space.", "Our own script averages the atoms' charges, and gives any maximum of the density on a bond between two like atoms of a non-metal or metalloid to those atoms.", "The remaining notes are on the crystal's structure and ground state.", "In our tests on oxides, the gap in r²SCAN with a U missed measured ones by 0.5 eV on average, and was about as often too wide as too narrow.", "r²SCAN+U can choose the wrong magnetic order, or give one to a crystal that really has none."], "values": {"mean_charges_e": {"K": 0.89, "Cr": 2.01, "Mo": 2.78, "O": -1.06}, "charges_of_unlike_sites_e": {"O1": -0.96, "O2": -1.09}, "mean_basin_volumes_Å3": {"K": 19.2, "Cr": 7.5, "Mo": 11.3, "O": 17.4}}, "structure": {"cell": {"a": 5.651, "c": 7.033}, "sites": [["K", "1a", 0, 0, 0], ["Cr", "1b", 0, 0, 0.5], ["Mo", "2d", "1/3", "2/3", 0.2556], ["O", "2d", "1/3", "2/3", 1.0106], ["O", "6i", 0.1607, 0.8393, 0.3345]], "relaxed_in": "r²SCAN+U (U = 1 eV on Cr and 2.7 eV on Mo)", "starting_structure": "a calculated one from the Open Quantum Materials Database"}, "ground_state": {"method": "r²SCAN+U", "program": "our DFT code", "energy_above_hull_meV_per_atom": 6, "magnetic_order": "antiferromagnetic"}, "notes_on_the_results": {"notes": ["The basins leave out 3% of the cell, where the density is under 0.001 electrons per bohr³.", "The remaining notes are on the crystal's structure and ground state.", "The crystal lies 6 meV per atom above another structure of this formula, one from the Materials Project in space group C2/c."]}, "run_times": {"this_property": ["Our DFT code, r²SCAN+U single point with Bader charges (24 atoms, 144 k-points, spin-polarised): 46 s on 16 vCPUs (Intel Xeon)."]}}